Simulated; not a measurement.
{"material": "amorphous Sb₁₂Se₈₈", "family": "infrared chalcogenide glasses", "design": {"base": "Se", "second": "Sb", "second_percent": 12, "third": null, "third_percent": 0, "fourth": null, "fourth_percent": 0}, "nominal_atomic_percent": {"Sb": 12.0, "Se": 88.0}, "method": "One cell of this glass. A learned potential (a NEP) made a melt of about 100 atoms at 1400 K. The DFT code then cooled it on r²SCAN+rVV10's own forces, from 1200 to 300 K at 14 K/ps under 0.3 GPa, at Γ, with large-core PAW datasets, a cutoff of 300 eV, a smearing of 0.15 eV, steps of 10 fs and a loose convergence of the electrons. It then relaxed the atoms and the volume at 0 K, with its usual datasets. One cell's values scatter about the glass's. The load was chosen to bring six trial glasses near their measured densities when a learned potential cooled them. So fast a quench leaves more disorder than a real glass has, and the composition may really crystallise or unmix. The DFT code calculated the cells in r²SCAN+rVV10 at Γ, without spin. A cell counts as relaxed if no force is over 0.15 eV/Å. A learned potential proposes how the ions follow a strain or a field, and directions in which it slides are pinned. That can leave one cell's modulus a fifth too high. The moduli are Voigt's averages, an upper bound. Neighbours are counted within 0.4 Å of the sum of their covalent radii but not across four-membered rings, and their means are over the atoms. The mean bond length averages each kind of bond's median. The formation energy is from the elements' crystals, in the same build and at the same cutoff but on their own k-meshes, with no correction. The electrons' responses are plain r²SCAN's. ε∞ and the Born charges are by perturbation theory, on a shifted 2×2×2 mesh. The spectrum is the DFT code's, of independent electrons on a 2×2×2 mesh, with the empty bands raised by HSE06's shift. Tauc's line is fitted where α is 100,000 to 400,000 per cm. The index is at 1550 nm, from that spectrum alone. The index leaves out the defects' absorption, below the Tauc gap or under 0.25 eV in r²SCAN. From that cut up to the foot of the range of Tauc's fit, or to 0.2 eV above the cut if that is higher, ε₂ is capped by a curve of Tauc's form, (1 − cut/E)², which is scaled to meet the spectrum there, so that ε₂ falls to zero with no step. That shape is a choice. The cut, and the share of ε₂ that the cap keeps, are the whole glass's. A nearly gapless cell's index can be a fifth from the others'. In plain r²SCAN this cell's gap is 1.31 eV at Γ, but 1.21 eV on the spectrum's mesh, so a gap at Γ overstates its band gap.", "check_against_measurements": "None of these values has been checked against measurements.", "atoms_in_the_cell": {"Sb": 12, "Se": 88}, "density_g_per_cm3": 4.428, "youngs_modulus_gpa": null, "mean_coordination": 2.12, "mean_bond_length_angstrom": 2.44, "formation_energy_ev_per_atom": 0.006, "static_dielectric_constant": 9.248, "refractive_index": 2.68, "tauc_gap_ev": 1.56, "bulk_modulus_gpa": null, "shear_modulus_gpa": null, "electronic_dielectric_constant": 7.404, "hse06_gap_between_levels_at_gamma_ev": 1.798, "failures": [], "structure_relaxed_by_dft": {"cubic_cell_side_angstrom": 14.665, "positions_angstrom": {"Sb": [[6.732, 14.626, 9.837], [12.992, 3.342, 4.86], [0.445, 9.553, 2.584], [0.442, 14.266, 2.625], [13.044, 14.212, 12.421], [13.727, 6.354, 3.588], [1.591, 7.813, 12.194], [8.869, 12.054, 8.492], [10.4, 9.229, 2.12], [7.179, 11.527, 4.258], [11.87, 8.646, 8.371], [14.426, 10.685, 12.909]], "Se": [[1.823, 9.627, 14.097], [11.333, 13.144, 14.082], [6.617, 4.211, 0.293], [11.029, 10.858, 13.336], [14.258, 11.956, 5.682], [6.577, 8.505, 13.954], [12.363, 12.621, 10.453], [9.323, 9.914, 10.824], [13.74, 7.218, 12.341], [13.726, 5.146, 13.48], [5.395, 12.255, 14.251], [9.471, 0.981, 7.555], [0.364, 3.25, 3.158], [5.168, 4.472, 13.154], [8.648, 5.44, 14.313], [6.134, 3.551, 8.797], [13.702, 13.946, 9.017], [11.56, 5.69, 2.208], [8.915, 1.554, 5.378], [4.283, 2.072, 8.971], [7.015, 0.887, 0.042], [9.676, 7.983, 7.045], [2.285, 8.334, 5.306], [13.518, 2.735, 1.413], [11.083, 2.65, 8.095], [10.739, 8.047, 10.642], [7.516, 13.154, 14.575], [9.206, 10.278, 14.653], [4.076, 3.042, 1.826], [9.66, 4.69, 5.263], [10.549, 6.909, 5.12], [3.867, 6.27, 9.823], [5.221, 11.671, 11.978], [4.916, 2.286, 12.306], [0.745, 9.7, 10.651], [5.137, 2.598, 3.936], [9.612, 11.979, 3.434], [10.67, 0.635, 4.006], [3.699, 9.829, 9.046], [4.451, 7.646, 14.458], [13.306, 10.943, 1.22], [10.517, 10.88, 5.366], [7.701, 9.799, 9.055], [6.775, 13.321, 7.556], [5.972, 4.663, 4.588], [6.062, 13.601, 3.181], [0.697, 13.082, 12.92], [13.014, 6.325, 8.236], [2.85, 11.739, 3.498], [1.521, 1.367, 11.343], [1.123, 12.925, 8.885], [11.321, 7.308, 0.53], [2.115, 12.707, 1.456], [2.601, 2.019, 5.625], [0.703, 1.427, 6.969], [8.56, 13.117, 10.85], [10.581, 1.922, 14.61], [2.829, 1.687, 13.255], [11.997, 12.308, 6.48], [4.601, 8.339, 5.705], [9.824, 1.09, 12.604], [13.044, 12.654, 2.803], [4.85, 8.31, 10.445], [6.569, 9.994, 2.285], [8.701, 1.369, 1.492], [3.035, 5.128, 2.138], [0.594, 11.02, 7.568], [0.72, 3.443, 10.591], [4.969, 10.207, 7.111], [13.426, 8.768, 4.439], [4.632, 6.829, 2.033], [0.64, 6.886, 8.425], [0.372, 7.213, 1.528], [4.526, 13.605, 10.883], [4.175, 13.375, 4.543], [12.654, 0.801, 5.24], [9.751, 4.54, 11.123], [14.392, 3.542, 7.054], [8.081, 4.776, 3.53], [1.601, 6.336, 6.345], [5.079, 5.462, 7.961], [7.796, 6.884, 12.736], [9.802, 4.504, 8.757], [13.317, 3.718, 11.672], [8.048, 8.315, 3.024], [14.599, 0.859, 0.399], [8.368, 2.762, 11.737], [4.186, 0.901, 6.938]]}}, "notes_on_the_results": {"why_null": "Values of youngs_modulus_gpa, bulk_modulus_gpa and shear_modulus_gpa that aren't known to be sound are left out."}, "run_times": ["melt and quench on a learned NEP in LAMMPS, and an anneal on PET-MAD-S 1.6, of which only 4 hot melts are used here, 6 runs (100 atoms): 1,004 to 1,063 s each on 4 vCPUs (AMD EPYC).", "r²SCAN+rVV10 dynamics in the DFT code, for one of a quench's four stages, 16 runs (100 atoms): 173 to 246 s each on one H100.", "r²SCAN+rVV10 relaxation, 4 runs (100 atoms): 275 to 659 s each on 8 vCPUs (Intel Xeon).", "r²SCAN optical spectrum and HSE06 levels in the DFT code, 4 runs (100 atoms): 208 to 328 s each on 16 vCPUs (AMD EPYC, Intel Xeon).", "r²SCAN+rVV10 elastic constants in the DFT code, with the ions' moves proposed by the learned potential PET-MAD-S 1.6, 4 runs (100 atoms): 147 to 563 s each on 16 vCPUs (AMD EPYC, Intel Xeon).", "r²SCAN response to a field in the DFT code, 4 runs (100 atoms): 20 to 34 s each on one H100.", "r²SCAN+rVV10 force constants in the DFT code, along moves proposed by the learned potential PET-MAD-S 1.6, 4 runs (100 atoms): 104 to 272 s each on 16 vCPUs (AMD EPYC, Intel Xeon)."]}